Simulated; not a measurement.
{"formula": "NaCuNiF6", "space_group": "P-31c", "property": "relaxed structure and formation energy", "method": {"name": "r²SCAN+U (U = 2.4 eV on Ni)", "program": "dft", "known_error": "On oxides and halides with a U in our tests, it missed measured formation enthalpies by 0.03 eV per atom and volumes by 1% on average. Its competing phases and elements may have used any of our builds. Put on one zero, their energies agreed within 0.13 meV per atom in nine of ten, but about one magnetic run in fifty ended in another state."}, "notes": ["A learned potential took the relaxation's first steps, and DFT finished it. No distortion of lower symmetry was looked for, except any that an order of spins or orbitals brings, so the crystal may be unstable against one.", "The hull is built from a list of measured and predicted phases of these elements, in the same method. Most of those were relaxed by a learned potential and then loosely by DFT, which in a few left the potential's cell as it was.", "The energies of the metals with a U, and of O₂, F₂ and Cl₂, each have a shift that is fitted to measured formation enthalpies.", "In our tests on fluorides of Cr and Co, the method favoured the metal's higher valence by about 0.2 eV per metal atom, which bears on the energy above the hull.", "The formation energy is relative to bcc Na, fcc Cu, Ni's fitted energy and F₂'s fitted energy.", "Our list of phases has no other structure of this formula, so none was compared.", "r²SCAN+U can choose the wrong magnetic order, or give one to a crystal that really has none."], "caution": "Some of these results are doubtful; see the notes after them.", "structure": {"cell": {"a": 5.114, "c": 9.741}, "sites": [["Na", "2b", 0, 0, 0], ["Cu", "2c", "1/3", "2/3", 0.25], ["Ni", "2d", "2/3", "1/3", 0.25], ["F", "12i", 0.016, 0.3676, 0.1421]], "relaxed_in": "r²SCAN+U (U = 2.4 eV on Ni)", "before_relaxation": {"source": "a calculated one from the Alexandria database", "space_group": "P-31c", "cell": {"a": 5.206, "c": 9.815}, "sites": [["Na", "2b", 0, 0, 0], ["Cu", "2c", "1/3", "2/3", 0.25], ["Ni", "2d", "2/3", "1/3", 0.25], ["F", "12i", 0.0134, 0.3679, 0.1414]]}}, "values": {"formation_energy_eV_per_atom": -2.224, "energy_above_hull_meV_per_atom": 0, "band_gap_eV": 1.54, "gap_is_direct": true, "least_direct_gap_eV": 1.54, "density_g_per_cm3": 3.9, "volume_Å3_per_atom": 12.26, "magnetic_order": "antiferromagnetic", "kind_of_order_is_decided_in_this_method": false, "net_moment_μB_per_formula_unit": 0.0, "dimensions_of_bonding": 3, "is_polar": false, "nearest_neighbours_Å": {"Cu–F": 1.9, "Ni–F": 2.0, "Na–F": 2.3}, "neighbours": {"Na": "6 F at 2.30 Å [NaF₆ octahedron]", "Cu": "6 F at 1.90 Å [CuF₆ octahedron, angles 84 to 92°]", "Ni": "6 F at 2.00 Å [NiF₆ octahedron, angles 79 to 95°]", "F": "1 Cu at 1.90 Å, 1 Ni at 2.00 Å (Cu–F–Ni 98°) and 1 Na at 2.30 Å"}, "shortest_distances_of_other_pairs_Å": {"Cu–Ni": 2.95, "Na–Cu": 3.83, "Na–Ni": 3.83}, "lowest_mixture_of_other_formulas": [{"formula": "Na2CuNiF7", "space_group": "Imma", "share_of_atoms": 0.611, "formation_energy_eV_per_atom": -2.39, "structure_is_by_analogy": true}, {"formula": "CuF3", "space_group": "R-3c", "share_of_atoms": 0.222, "formation_energy_eV_per_atom": -1.678, "structure_is_from": "our own calculations"}, {"formula": "NiF2", "space_group": "P4_2/mnm", "share_of_atoms": 0.167, "formation_energy_eV_per_atom": -2.309, "structure_is_from": "the Materials Project"}], "energy_above_that_mixture_meV_per_atom": -6}, "notes_on_the_results": {"notes": ["Through its 6 F, Na shares corners with 6 Cu and 6 Ni. Through its 6 F, Cu shares edges with 3 Ni, and corners with 6 Na. Through its 6 F, Ni shares edges with 3 Cu, and corners with 6 Na.", "The relaxed crystal is itself among the listed phases, one from Alexandria.", "The magnetic order is undecided, since the lowest states are too close to rank with confidence.", "Occupations of the d shells' natural orbitals, out of 1 for each spin, with U = 2.4 eV on Ni: Ni, majority 1.00 × 5 and minority 0.99 × 3, 0.11 × 2.", "The band gap is direct, at L.", "The crystal has moments on Cu, which has no U, and in our tests on such compounds the gap in r²SCAN+U was typically a third of HSE06's."]}, "run_times": {"relaxation_and_ground_state": ["The learned potential PET-OMat, first guess at the structure, which DFT may not use (18 atoms): 20 s on 4 vCPUs (AMD EPYC).", "r²SCAN+U single point, 10 runs: from 11 s (18 atoms, 32 k-points, light settings) to 26 s (36 atoms, 16 k-points, spin-polarised, light settings) on 4 vCPUs (Intel Xeon), summing to 3.1 min.", "r²SCAN+U single point, 12 runs (spin-polarised): from 6 s (36 atoms, 16 k-points, light settings) to 45 s (36 atoms, 128 k-points) on 16 vCPUs, summing to 3.5 min.", "r²SCAN+U relaxation, 4 runs (spin-polarised): from 7 s (18 atoms, 48 k-points, 6 steps) to 51 s (18 atoms, 256 k-points, 6 steps) on 16 vCPUs, summing to 95 s.", "r²SCAN+U single point with band energies, 2 runs (18 atoms, 256 k-points, spin-polarised): 16 s (bands at 21 k-points) and 29 s (bands at 51 k-points) on 16 vCPUs.", "Together these used 1.8 vCPU-hours."]}}